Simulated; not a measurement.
{"material": "amorphous SiO₂/largely crystalline HfO₂ with an oxide layer of 50% Na and 50% Nb", "family": "dipole layers between amorphous silica and largely crystalline hafnia", "design": {"dopant": "Na", "codopant": "Nb", "share": 50}, "added_cations_1e14_per_cm2": {"Na": 3.63, "Nb": 3.63}, "method": "Learned potentials made this structure. NEP89 quenched the two films, and PET-MAD relaxed them, and then, with every mass set to 25 u, melted the middle of the stack at 5000 K, held it at 3200 K for 4.5 ps, cooled it to 1400 K in 9 ps and then to 100 K, and relaxed it. r²SCAN at 500 eV (PAW, Γ point, dipole correction) then relaxed it for up to 12 steps, towards 0.12 eV/Å. Atoms tagged 0 stayed where the potentials put them, and those tagged 2 moved as one body. The undoped stacks' and crystalline oxides' values were calculated beforehand in the DFT code, with the same PAW files. A threshold shift is the vacuum step of a blank, which is the same stack with a layer of HfO₂, less this stack's.", "check_against_measurements": "This method missed its check: for six elements, differences between mean shifts were 0.32 V off, where 0.25 was allowed and predicting no change gives 0.44. That supports a large change's direction, and not its size. The other quantities are unchecked. No measured shift was compared for Na. No measured shift was compared for Nb.", "limits": "There is no silicon channel, gate metal or fixed charge, and the layer was put at the interface by hand. The potentials have no explicit long-range electrostatics. PET-MAD's energies favour large dipoles more than r²SCAN's do, so it probably exaggerates differences between layers. The slab's free faces can set its gap. The melt's height is fixed by an assumed volume for each oxide, which the added thickness mostly repeats.", "note": "This is one small glass. Its step scatters from glass to glass by 0.6 to 1.2 V, depending on the layer, so only the mean of many is a prediction. A state's shares are as the DFT code divides it among the atoms, and another division would give other shares.", "zero_of_the_shifts": "The blank only adds HfO₂ to HfO₂, which should shift nothing, yet its vacuum step lies 0.26 ± 0.05 V from that of the stack with no layer, for an unknown cause. So the zero of these shifts is unsure by about that much, and those from the blank were mostly more negative than the measured ones.", "threshold_shift_of_all_cells_V": {"mean": -1.181, "standard_error": 0.086, "cells": 126, "mean_from_the_stack_with_no_layer": -0.92}, "r2SCAN": {"vacuum_step_hafnia_less_silica_eV": -0.911, "slab_gap_eV": 2.482, "highest_filled_state_shares": {"Si": 0.05, "O": 0.94, "Hf": 0.0, "Nb": 0.0, "Na": 0.01}, "lowest_empty_state_shares": {"Si": 0.01, "O": 0.32, "Hf": 0.02, "Nb": 0.65, "Na": 0.0}, "threshold_shift_V": -0.617, "largest_force_left_eV_per_angstrom": 0.113, "dopants": {"Na": {"effective_coordination_number": 3.29, "oxygen_bond_angstrom": 2.328, "share_of_its_oxygens_on_Si": 0.9, "share_of_its_oxygens_on_Hf": 0.1}, "Nb": {"effective_coordination_number": 4.85, "oxygen_bond_angstrom": 1.929, "share_of_its_oxygens_on_Si": 0.3, "share_of_its_oxygens_on_Hf": 0.7}}, "Si_O_Si_bridges": 40, "oxygens_on_one_Si": 15, "O_O_bonds": 0}, "structure_from_the_learned_potentials": {"cell_angstrom": [10.5, 10.5, 29.0], "elements": "Si O O O O O O O O O Si O Si O O Si Si Si O O O O Si O O O O O Si O O Si O O O Si Si O O O O O O O O Si O Si O O Si Si Si O Si Si Si Si O O Si O O Si O O O Si O O Si O O O Hf Hf Hf O O Hf Hf O O O O Hf O O O Hf O O Hf O O O Hf O O Hf Hf Hf O Hf O O O O Hf O Hf O O O Hf Hf O O O O Hf O Hf O Hf O O O O Hf O O O O O O O Hf O O O O Hf Hf Nb O O Na O O Na O O Nb O O O Nb Na Nb Na O O O", "tags": "10111111100010110000100100100100111111000100100010111111100011001100011121121111111122221112121212122121122122222111212221212212122211211121122211111111111111111111", "positions_angstrom": [[6.952, 4.221, 12.937], [1.604, 3.578, 8.619], [0.357, 0.54, 9.835], [1.816, 0.555, 15.329], [7.811, 5.464, 12.265], [8.315, 0.047, 10.274], [1.478, 7.949, 18.085], [6.381, 3.247, 11.885], [5.141, 9.258, 10.732], [5.848, 6.997, 8.982], [1.526, 3.075, 7.086], [8.261, 9.441, 5.355], [7.369, 2.506, 15.346], [1.726, 1.472, 7.021], [0.365, 5.754, 9.637], [0.476, 6.987, 10.682], [8.939, 3.014, 6.001], [4.393, 4.19, 7.028], [9.164, 0.213, 7.478], [5.529, 4.785, 5.97], [2.703, 9.998, 10.113], [5.599, 0.946, 6.184], [9.341, 0.075, 5.86], [4.823, 7.371, 12.587], [7.541, 5.536, 7.539], [2.897, 3.779, 6.423], [5.858, 9.652, 13.349], [0.413, 10.182, 5.599], [8.28, 0.438, 8.799], [1.799, 6.715, 11.57], [4.138, 5.215, 8.261], [7.196, 8.347, 5.987], [1.817, 4.095, 11.045], [7.251, 8.048, 11.826], [9.74, 7.108, 11.794], [0.799, 9.796, 15.069], [1.205, 9.799, 9.429], [5.845, 5.069, 13.874], [1.435, 9.415, 7.839], [3.192, 10.084, 5.95], [8.231, 4.339, 5.298], [3.584, 0.17, 17.391], [5.116, 2.912, 7.724], [6.744, 0.899, 8.513], [8.246, 6.689, 9.815], [7.1, 5.345, 5.98], [7.702, 2.66, 7.025], [7.386, 6.855, 8.483], [3.526, 7.775, 9.135], [7.171, 6.848, 5.3], [0.645, 4.132, 9.839], [4.379, 6.408, 9.274], [3.234, 0.935, 15.986], [8.633, 2.414, 16.324], [4.026, 9.286, 9.536], [8.173, 6.772, 11.439], [5.749, 8.627, 12.108], [1.708, 10.411, 6.582], [7.702, 8.119, 7.517], [9.097, 1.572, 5.209], [5.81, 0.036, 14.716], [3.134, 5.065, 13.027], [4.488, 10.1, 8.179], [6.295, 1.896, 7.322], [0.506, 8.428, 10.008], [9.399, 7.861, 18.196], [5.653, 8.899, 6.005], [4.717, 10.113, 6.57], [10.487, 3.394, 6.512], [9.925, 3.27, 10.273], [2.699, 5.361, 11.51], [4.038, 5.678, 10.666], [4.747, 6.079, 23.79], [3.718, 6.098, 19.921], [5.251, 6.043, 18.52], [6.186, 9.582, 22.264], [10.005, 2.522, 17.674], [6.51, 2.582, 20.126], [5.838, 5.967, 16.533], [7.709, 0.857, 19.657], [2.67, 7.862, 19.702], [1.141, 9.574, 20.039], [9.018, 2.512, 19.555], [6.444, 6.26, 20.141], [2.305, 6.081, 23.739], [0.935, 2.581, 22.258], [9.997, 9.58, 23.79], [5.071, 0.832, 21.972], [1.102, 5.917, 16.664], [5.342, 2.809, 18.047], [6.516, 4.389, 18.402], [10.32, 7.831, 21.976], [5.196, 9.64, 18.311], [5.072, 7.83, 21.977], [1.356, 3.918, 18.211], [10.321, 4.332, 21.974], [2.582, 7.331, 16.394], [2.305, 2.581, 23.732], [7.719, 7.444, 14.942], [8.851, 4.329, 23.367], [6.188, 2.58, 22.269], [8.013, 4.278, 19.701], [9.997, 6.08, 23.79], [7.909, 7.848, 19.706], [3.727, 9.641, 19.746], [5.071, 4.329, 21.976], [2.347, 0.828, 21.777], [8.993, 0.562, 18.032], [0.936, 6.082, 22.264], [2.305, 9.584, 23.737], [3.599, 4.328, 23.365], [7.556, 2.583, 23.746], [7.599, 4.326, 21.783], [10.463, 9.594, 16.474], [2.673, 4.17, 19.727], [10.476, 6.149, 18.436], [7.599, 0.836, 21.783], [1.385, 2.566, 20.266], [7.598, 7.83, 21.782], [4.746, 9.58, 23.788], [3.599, 0.829, 23.362], [8.975, 9.6, 19.94], [6.185, 6.079, 22.266], [0.946, 0.941, 18.204], [3.6, 7.829, 23.366], [7.556, 9.584, 23.737], [6.421, 9.552, 20.058], [2.349, 4.332, 21.778], [1.723, 8.411, 15.059], [8.85, 7.83, 23.366], [9.999, 2.579, 23.787], [10.32, 0.83, 21.972], [4.031, 7.745, 17.915], [3.927, 4.491, 18.014], [4.746, 2.578, 23.791], [3.764, 2.376, 19.401], [5.944, 9.628, 16.113], [2.396, 0.865, 19.615], [7.556, 6.082, 23.739], [10.425, 9.818, 13.773], [1.213, 6.049, 20.035], [2.348, 7.83, 21.782], [0.936, 9.581, 22.262], [8.851, 0.83, 23.367], [4.394, 6.111, 13.959], [7.801, 3.539, 14.157], [4.466, 7.665, 15.16], [8.115, 2.274, 11.054], [8.974, 6.098, 19.956], [4.343, 0.698, 14.831], [9.885, 7.506, 14.18], [0.71, 3.222, 15.844], [6.174, 0.901, 18.245], [10.3, 9.714, 18.369], [6.035, 2.857, 16.193], [3.2, 5.513, 15.504], [6.593, 7.948, 18.04], [2.127, 4.095, 16.455], [1.197, 1.817, 11.421], [6.35, 7.639, 16.007], [9.624, 9.694, 11.75], [9.363, 4.498, 18.048], [7.037, 1.062, 14.63], [3.302, 2.518, 16.409]]}, "structure_after_r2SCAN": {"cell_angstrom": [10.5, 10.5, 29.0], "elements": "Si O O O O O O O O O Si O Si O O Si Si Si O O O O Si O O O O O Si O O Si O O O Si Si O O O O O O O O Si O Si O O Si Si Si O Si Si Si Si O O Si O O Si O O O Si O O Si O O O Hf Hf Hf O O Hf Hf O O O O Hf O O O Hf O O Hf O O O Hf O O Hf Hf Hf O Hf O O O O Hf O Hf O O O Hf Hf O O O O Hf O Hf O Hf O O O O Hf O O O O O O O Hf O O O O Hf Hf Nb O O Na O O Na O O Nb O O O Nb Na Nb Na O O O", "tags": "10111111100010110000100100100100111111000100100010111111100011001100011121121111111122221112121212122121122122222111212221212212122211211121122211111111111111111111", "positions_angstrom": [[7.114, 4.314, 12.928], [1.604, 3.578, 8.619], [0.406, 0.552, 9.83], [2.205, 0.818, 15.342], [7.87, 5.549, 12.153], [8.36, 0.085, 10.284], [1.887, 8.244, 18.097], [6.49, 3.269, 11.979], [5.23, 9.384, 10.704], [5.848, 6.997, 8.982], [1.526, 3.075, 7.086], [8.261, 9.441, 5.355], [7.757, 2.68, 15.306], [1.726, 1.472, 7.021], [0.461, 5.768, 9.691], [0.573, 7.013, 10.717], [8.939, 3.014, 6.001], [4.393, 4.19, 7.028], [9.164, 0.213, 7.478], [5.529, 4.785, 5.97], [2.749, 10.039, 10.114], [5.599, 0.946, 6.184], [9.341, 0.075, 5.86], [4.946, 7.568, 12.554], [7.541, 5.536, 7.539], [2.897, 3.779, 6.423], [6.109, 9.848, 13.291], [0.413, 10.182, 5.599], [8.28, 0.438, 8.799], [1.867, 6.73, 11.645], [4.138, 5.215, 8.261], [7.196, 8.347, 5.987], [1.965, 4.128, 11.067], [7.366, 8.167, 11.768], [9.822, 7.19, 11.792], [1.196, 10.05, 15.066], [1.257, 9.816, 9.426], [6.045, 5.214, 13.871], [1.435, 9.415, 7.839], [3.192, 10.084, 5.95], [8.231, 4.339, 5.298], [4.003, 0.415, 17.381], [5.116, 2.912, 7.724], [6.744, 0.899, 8.513], [8.31, 6.756, 9.774], [7.1, 5.345, 5.98], [7.702, 2.66, 7.025], [7.386, 6.855, 8.483], [3.555, 7.796, 9.187], [7.171, 6.848, 5.3], [0.744, 4.148, 9.903], [4.39, 6.412, 9.275], [3.631, 1.191, 15.989], [9.051, 2.633, 16.251], [4.071, 9.316, 9.554], [8.264, 6.876, 11.396], [5.899, 8.803, 12.072], [1.708, 10.411, 6.582], [7.702, 8.119, 7.517], [9.097, 1.572, 5.209], [6.158, 0.236, 14.666], [3.305, 5.183, 13.09], [4.488, 10.1, 8.179], [6.295, 1.896, 7.322], [0.618, 8.438, 10.027], [9.811, 8.115, 18.2], [5.653, 8.899, 6.005], [4.717, 10.113, 6.57], [10.487, 3.394, 6.512], [10.053, 3.288, 10.404], [2.809, 5.4, 11.581], [4.121, 5.715, 10.695], [5.221, 6.35, 23.803], [4.172, 6.368, 19.941], [5.682, 6.301, 18.532], [6.66, 9.853, 22.276], [10.397, 2.774, 17.643], [6.963, 2.84, 20.154], [6.286, 6.188, 16.557], [8.142, 1.126, 19.664], [3.108, 8.134, 19.706], [1.588, 9.845, 20.048], [9.44, 2.785, 19.539], [6.904, 6.513, 20.137], [2.779, 6.352, 23.752], [1.409, 2.852, 22.271], [10.472, 9.852, 23.803], [5.545, 1.103, 21.985], [1.519, 6.181, 16.706], [5.731, 3.051, 18.019], [6.899, 4.617, 18.421], [10.794, 8.102, 21.988], [5.629, 9.896, 18.302], [5.546, 8.101, 21.99], [1.743, 4.189, 18.246], [10.795, 4.603, 21.987], [2.987, 7.598, 16.422], [2.779, 2.852, 23.744], [8.062, 7.679, 14.848], [9.325, 4.6, 23.38], [6.662, 2.852, 22.281], [8.425, 4.547, 19.699], [10.472, 6.351, 23.803], [8.338, 8.116, 19.699], [4.172, 9.907, 19.744], [5.545, 4.601, 21.989], [2.821, 1.1, 21.789], [9.41, 0.833, 18.03], [1.41, 6.353, 22.277], [2.779, 9.856, 23.75], [4.073, 4.599, 23.377], [8.03, 2.854, 23.759], [8.073, 4.597, 21.796], [10.844, 9.861, 16.463], [3.092, 4.445, 19.737], [10.883, 6.402, 18.461], [8.073, 1.107, 21.796], [1.832, 2.832, 20.276], [8.072, 8.102, 21.795], [5.22, 9.851, 23.8], [4.073, 1.1, 23.374], [9.433, 9.866, 19.935], [6.659, 6.35, 22.279], [1.367, 1.197, 18.216], [4.074, 8.1, 23.378], [8.03, 9.855, 23.75], [6.877, 9.808, 20.059], [2.823, 4.603, 21.79], [2.146, 8.681, 15.086], [9.324, 8.101, 23.379], [10.473, 2.85, 23.8], [10.794, 1.101, 21.985], [4.443, 7.994, 17.92], [4.31, 4.768, 18.005], [5.22, 2.849, 23.803], [4.185, 2.644, 19.396], [6.307, 9.839, 16.064], [2.828, 1.134, 19.627], [8.03, 6.353, 23.752], [10.844, 10.04, 13.746], [1.665, 6.32, 20.035], [2.822, 8.101, 21.794], [1.41, 9.852, 22.275], [9.325, 1.101, 23.379], [4.618, 6.289, 13.918], [8.087, 3.732, 14.105], [4.852, 7.828, 15.145], [8.237, 2.283, 11.141], [9.418, 6.359, 19.974], [4.724, 0.953, 14.821], [10.211, 7.764, 14.134], [1.127, 3.458, 15.892], [6.594, 1.161, 18.261], [10.734, 9.978, 18.376], [6.448, 3.035, 16.186], [3.563, 5.762, 15.527], [7.001, 8.21, 18.028], [2.533, 4.348, 16.503], [1.413, 1.808, 11.339], [6.731, 7.85, 15.966], [9.831, 9.858, 11.756], [9.75, 4.762, 18.033], [7.419, 1.231, 14.583], [3.722, 2.769, 16.439]]}, "run_times": ["melt and quench of 2 cells with the learned potential PET-MAD, 64 runs (164 atoms): 2,143 to 8,063 s each on 4 vCPUs (AMD EPYC, Intel Xeon).", "r²SCAN relaxation, 127 runs (164 atoms): 98 to 1,112 s each on 16 vCPUs (AMD EPYC, Intel Xeon).", "HSE06 single point, 3 runs (164 atoms): 463 to 929 s each on 16 vCPUs (AMD EPYC, Intel Xeon)."]}